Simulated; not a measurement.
{"formula": "Y2ScAl", "space_group": "P4/mmm", "property": "Bader charges", "method": {"name": "r²SCAN, with Bader's analysis of the density", "program": "our DFT code", "known_error": "In our tests on over 100 crystals, our DFT code's and VASP's mean charges of an element differed by 0.01 e in the median, and by about 0.3 e at most, in perchlorates, where our DFT code's match a calculation with all the electrons."}, "notes": ["A Bader charge is not an oxidation state: in a salt it's usually smaller, and in an alloy it also counts how the atoms share the space.", "Our own script averages the atoms' charges, and gives any maximum of the density on a bond between two like atoms of a non-metal or metalloid to those atoms.", "Electrons between the atoms, as in an electride, count as an atom's unless the density has a maximum there.", "The remaining notes are on the crystal's structure and ground state.", "r²SCAN can give a metal moments that are too large, or that the real one lacks, and can choose the wrong order."], "caution": "The crystal's structure or ground state is in some doubt; see the notes after the results.", "values": {"mean_charges_e": {"Y": 0.9, "Sc": 0.44, "Al": -2.24}, "mean_basin_volumes_Å3": {"Y": 21.5, "Sc": 20.8, "Al": 39.2}}, "structure": {"cell": {"a": 4.737, "c": 4.593}, "sites": [["Y", "2e", 0, 0.5, 0.5], ["Sc", "1a", 0, 0, 0], ["Al", "1c", 0.5, 0.5, 0]], "relaxed_in": "r²SCAN", "starting_structure": "a calculated one from the Alexandria database"}, "ground_state": {"method": "r²SCAN", "program": "our DFT code", "energy_above_hull_meV_per_atom": 71, "magnetic_order": "antiferromagnetic", "kind_of_order_is_decided_in_this_method": false}, "notes_on_the_results": {"notes": ["The remaining notes are on the crystal's structure and ground state.", "Another structure of this formula, one from Alexandria in space group Imm2, lies 29 meV per atom below the crystal.", "The magnetic order is undecided, since the lowest states are too close to rank with confidence."]}, "run_times": {"this_property": ["Our DFT code, r²SCAN single point with Bader charges, 2 runs (8 atoms, 980 k-points, spin-polarised): 30 to 53 s each on 16 vCPUs (Intel Xeon)."]}}